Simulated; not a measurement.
{"material": "amorphous Si₇₆C₂₄ at 2.525 g/cm³", "family": "covalent amorphous films", "design": {"base": "Si", "second": "C", "second_percent": 24, "third": null, "third_percent": 0, "fourth": null, "fourth_percent": 0, "packing": 104}, "nominal_atomic_percent": {"C": 24.0, "Si": 76.0}, "method": "One cell of this glass, which learned potentials quenched from the melt and DFT then relaxed. One cell's values scatter about the glass's. Springs hindered gas molecules from forming while it was hot, and where there is Si they also hinder any O from bonding to C or H. The density is an input. So fast a quench leaves far more dangling bonds than a real film has, and the composition may really crystallise or unmix. VASP then calculated the cells in r²SCAN+rVV10 at one k-point, without spin. A cell counts as relaxed if no force is over 0.15 eV/Å. A learned potential proposes how the ions follow a strain or a field, and directions in which it slides are pinned. That can leave one cell's modulus a fifth too high. The moduli are Voigt's averages, an upper bound. Neighbours are counted within 0.4 Å of the sum of their covalent radii but not across four-membered rings, and their means are over the atoms other than hydrogen. The mean bond length averages each kind of bond's median, and leaves out bonds to hydrogen. The formation energy is from the elements' crystals and molecules, whose runs had their own cutoff and k-meshes, with no correction. The electrons' responses are plain r²SCAN's. The spectrum is of independent electrons on a finer mesh, with the empty bands raised by HSE06's shift. The index is at 633 nm, from ε∞ in a finite field, with that spectrum's dispersion. A defect's absorption can pull a cell's index below √ε∞.", "check_against_measurements": {"summary": "Against measurements on deposited films, at their measured densities, this method's mean error, and its root-mean-square error in a change, were: Young's modulus 15% high and 31% (9 cases, and 4 with no value); index 31% high and 76% (10 cases, and 7 with no value); dielectric constant κ 4% low and 23% (13 cases, and 1 with no value). Over amorphous materials of all sorts, they were 1% high and 2% for 50 bond lengths, and 1% high and 13% for 53 coordination numbers. The index did no better than predicting no change. No formation energy or thermal conductivity was compared.", "properties": {"Young's modulus": {"bar": "missed, with an error in a change of 31%, against a bar of 22% and 143% for predicting no change", "least_change_taken_as_resolved": "37%"}, "dielectric constant κ": {"bar": "missed, with an error in a change of 23%, against a bar of 15% and 40% for predicting no change", "least_change_taken_as_resolved": "27%"}, "mean bond length": {"bar": "missed, with an error in a change of 2.7% among films, against a bar of 2% and 22% for predicting no change", "least_change_taken_as_resolved": "4%"}, "mean coordination number": {"bar": "missed, with an error in a change of 13% (15% among films), against a bar of 10% and 69% for predicting no change", "least_change_taken_as_resolved": "17%"}}, "failed": {"refractive index": "an error in a change of 76%, against a bar of 3.5% and 18% for predicting no change"}}, "atoms_in_the_cell": {"C": 24, "Si": 76}, "density_g_per_cm3": 2.525, "youngs_modulus_gpa": 159.008, "mean_coordination": 3.96, "mean_bond_length_angstrom": 2.148, "formation_energy_ev_per_atom": 0.24, "pressure_gpa": -1.74, "bulk_modulus_gpa": 93.122, "shear_modulus_gpa": 65.413, "failures": [], "structure_from_the_learned_potential": {"cubic_cell_side_angstrom": 11.68, "positions_angstrom": {"C": [[2.472, 2.952, 1.22], [3.719, 7.476, 11.503], [1.552, 6.079, 1.513], [0.665, 7.111, 10.32], [11.43, 4.455, 11.604], [5.84, 8.291, 9.247], [0.02, 10.907, 10.239], [2.71, 11.662, 11.545], [0.973, 2.051, 10.389], [4.031, 2.344, 10.22], [8.238, 2.395, 5.268], [1.752, 0.563, 5.751], [11.488, 2.904, 5.755], [11.454, 1.203, 7.851], [2.285, 4.747, 10.528], [5.103, 4.504, 11.575], [5.048, 10.731, 10.04], [1.222, 9.091, 0.736], [2.257, 3.006, 7.748], [10.27, 11.666, 5.138], [2.583, 0.214, 8.603], [11.28, 4.246, 8.773], [2.568, 9.205, 9.499], [4.573, 5.554, 9.0]], "Si": [[6.943, 7.938, 4.309], [10.434, 6.961, 6.356], [1.606, 1.448, 0.409], [2.759, 4.349, 6.511], [11.098, 8.594, 1.145], [7.43, 8.487, 10.357], [5.576, 9.99, 8.35], [6.104, 10.982, 11.55], [7.088, 3.198, 8.547], [8.021, 1.248, 9.54], [0.547, 5.311, 10.074], [1.585, 7.767, 8.833], [6.619, 2.97, 6.206], [5.212, 3.791, 9.732], [6.022, 6.619, 8.356], [1.858, 10.341, 6.033], [2.986, 6.297, 2.758], [10.525, 9.793, 5.265], [0.004, 8.844, 7.284], [8.645, 0.597, 6.012], [7.396, 9.268, 0.899], [4.263, 8.82, 10.223], [4.198, 2.914, 0.347], [9.523, 10.268, 1.614], [8.002, 5.359, 8.909], [2.614, 3.105, 3.121], [1.827, 7.429, 0.179], [11.06, 3.089, 10.416], [1.609, 10.202, 10.943], [10.634, 9.733, 9.194], [0.642, 0.443, 2.336], [5.103, 1.202, 6.418], [1.515, 4.461, 0.57], [5.639, 6.827, 5.984], [11.468, 6.495, 2.24], [3.6, 7.876, 6.349], [5.023, 4.604, 5.501], [11.644, 1.028, 5.985], [8.334, 3.465, 1.459], [2.306, 0.938, 3.979], [10.641, 7.863, 10.612], [3.753, 0.468, 10.035], [0.91, 9.19, 4.271], [9.627, 1.489, 7.922], [9.926, 5.075, 7.675], [0.387, 3.001, 7.584], [6.227, 4.827, 1.39], [6.565, 0.536, 3.058], [8.49, 10.535, 9.635], [4.393, 7.702, 1.592], [1.65, 10.013, 2.295], [3.118, 6.189, 7.891], [4.52, 4.5, 3.223], [8.7, 8.464, 5.796], [2.084, 7.236, 4.691], [8.371, 2.019, 3.411], [2.418, 3.09, 9.66], [0.053, 6.122, 4.566], [3.141, 10.18, 7.991], [5.726, 1.246, 1.062], [6.552, 10.958, 6.364], [5.876, 10.124, 4.147], [4.05, 11.308, 1.116], [8.771, 6.491, 10.8], [3.967, 9.705, 2.727], [10.105, 0.319, 3.257], [2.839, 1.324, 7.159], [9.23, 1.966, 11.359], [3.917, 5.737, 10.738], [9.666, 3.229, 6.216], [10.088, 11.372, 11.283], [4.601, 0.752, 4.234], [1.013, 4.019, 4.818], [0.792, 0.583, 9.23], [6.628, 7.234, 2.03], [9.99, 5.156, 0.898]]}}, "structure_relaxed_by_dft": {"cubic_cell_side_angstrom": 11.68, "positions_angstrom": {"C": [[2.485, 2.959, 1.239], [3.719, 7.488, 11.494], [1.555, 6.084, 1.528], [0.65, 7.118, 10.318], [11.43, 4.457, 11.628], [5.83, 8.291, 9.218], [0.009, 10.918, 10.256], [2.71, 11.665, 11.551], [0.957, 2.058, 10.398], [4.024, 2.339, 10.221], [8.226, 2.381, 5.268], [1.756, 0.567, 5.757], [11.483, 2.891, 5.746], [11.428, 1.202, 7.862], [2.282, 4.753, 10.538], [5.107, 4.512, 11.551], [5.044, 10.735, 10.035], [1.214, 9.081, 0.732], [2.243, 3.014, 7.759], [10.271, 11.643, 5.143], [2.552, 0.22, 8.618], [11.27, 4.251, 8.789], [2.563, 9.199, 9.488], [4.549, 5.559, 8.97]], "Si": [[6.994, 7.848, 4.292], [10.429, 6.974, 6.373], [1.606, 1.452, 0.406], [2.775, 4.342, 6.51], [11.08, 8.573, 1.149], [7.419, 8.512, 10.347], [5.526, 9.998, 8.32], [6.158, 11.042, 11.512], [7.067, 3.189, 8.534], [8.015, 1.266, 9.548], [0.544, 5.316, 10.088], [1.591, 7.753, 8.831], [6.594, 2.935, 6.195], [5.184, 3.794, 9.702], [6.014, 6.613, 8.335], [1.834, 10.35, 6.036], [3.003, 6.317, 2.77], [10.536, 9.764, 5.26], [0.034, 8.835, 7.31], [8.629, 0.578, 6.024], [7.383, 9.299, 0.896], [4.258, 8.809, 10.205], [4.194, 2.925, 0.339], [9.526, 10.252, 1.633], [7.992, 5.354, 8.916], [2.636, 3.11, 3.144], [1.825, 7.419, 0.185], [11.051, 3.099, 10.432], [1.609, 10.195, 10.938], [10.62, 9.748, 9.186], [0.667, 0.436, 2.334], [5.09, 1.16, 6.437], [1.52, 4.466, 0.577], [5.687, 6.795, 5.975], [11.466, 6.493, 2.267], [3.675, 7.91, 6.321], [5.047, 4.591, 5.513], [11.642, 1.024, 5.994], [8.329, 3.476, 1.48], [2.313, 0.945, 4.002], [10.622, 7.869, 10.604], [3.733, 0.471, 10.028], [0.922, 9.194, 4.269], [9.603, 1.531, 7.911], [9.914, 5.087, 7.686], [0.376, 3.0, 7.586], [6.217, 4.832, 1.385], [6.567, 0.5, 3.055], [8.5, 10.575, 9.683], [4.411, 7.713, 1.587], [1.655, 9.997, 2.294], [3.102, 6.205, 7.834], [4.524, 4.521, 3.236], [8.672, 8.472, 5.81], [2.108, 7.247, 4.71], [8.365, 2.004, 3.408], [2.407, 3.093, 9.674], [0.086, 6.11, 4.597], [3.104, 10.191, 7.982], [5.757, 1.294, 1.062], [6.556, 10.897, 6.346], [5.941, 10.06, 4.102], [4.103, 11.344, 1.085], [8.76, 6.493, 10.813], [4.0, 9.748, 2.677], [10.125, 0.311, 3.252], [2.825, 1.329, 7.181], [9.216, 1.991, 11.374], [3.91, 5.744, 10.711], [9.668, 3.245, 6.209], [10.086, 11.404, 11.316], [4.601, 0.636, 4.259], [1.034, 4.002, 4.811], [0.777, 0.589, 9.24], [6.658, 7.24, 1.997], [9.985, 5.166, 0.92]]}}, "run_times": ["melt and quenches on learned NEPs in LAMMPS, and an anneal on PET-MAD-S 1.6, 6 runs (100 atoms): 3,914 to 5,469 s each on 4 vCPUs (AMD EPYC).", "r²SCAN+rVV10 relaxation in VASP, 6 runs (100 atoms): 258 to 940 s each on 16 vCPUs (AMD EPYC, Intel Xeon).", "r²SCAN response to a field in VASP, 3 runs (100 atoms): 958 to 3,242 s each on 16 vCPUs (AMD EPYC, Intel Xeon).", "r²SCAN+rVV10 force constants in VASP, 3 runs (100 atoms): 370 to 1,051 s each on 16 vCPUs (AMD EPYC, Intel Xeon).", "r²SCAN+rVV10 elastic constants in VASP, 6 runs (100 atoms): 897 to 1,772 s each on 16 vCPUs (AMD EPYC).", "HSE06 levels in VASP, 4 runs (100 atoms): 79 to 142 s each on 16 vCPUs (AMD EPYC, Intel Xeon).", "r²SCAN optical spectrum in VASP, 4 runs (100 atoms): 421 to 785 s each on 16 vCPUs (AMD EPYC).", "r²SCAN response to a field in VASP, with no result: 103 s on 16 vCPUs (AMD EPYC)."]}